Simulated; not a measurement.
{"material": "amorphous Hf₅₄Si₂₅Al₂₁ oxynitride with 30% N", "nominal_atomic_percent": {"Al": 7.93, "Hf": 20.39, "N": 18.67, "O": 43.56, "Si": 9.44}, "how_its_cells_were_made": "The learned potential PET-MAD-S 1.6 cooled 6 melts of about 99 atoms (starting temperature 4000 to 4500 K) at 89 to 98 K/ps, with its pressure corrected to DFT's, to 45% of their starting temperature, and then to 300 K in a few ps. VASP, in r²SCAN+rVV10 without spin, then relaxed each glass's atoms and volume at 0 K. Springs kept the hot anions from pairing. So fast a quench leaves more disorder than a real glass has, and the composition may really crystallise or unmix.", "cells": 6, "density": {"method": "The volume that VASP's r²SCAN+rVV10 gave after the learned potential's quench.", "known_error": "It was 4% from the measured density (root mean square) in 45 oxide glasses and dense films.", "g_per_cm3": 7.08}, "thermal_conductivity": {"method": "Calculated by the harmonic theory of Allen and Feldman, in r²SCAN+rVV10 without spin, by our plane-wave PAW DFT code. That relaxed each cell's atoms again at its volume, to 0.003 eV/Å, and found its force constants by perturbation theory, at 500 eV and Γ. They were interpolated to 4×4×4 wavevectors, with the long-ranged forces of the Born charges. A mode's diffusivity sums its couplings to the others by the heat flux, and we gave that sum's delta function a Gaussian's standard deviation of 1.3 to 1.4 meV, which is four spacings of the lower half of the modes. The modes have Bose–Einstein statistics, and the structure is frozen at every temperature. Anharmonicity, the long free paths of sound waves, any electrons' heat and a film's interfaces are left out.", "known_error": "It usually reads low, and it failed its check on films. For about 55 bulk oxide glasses at room temperature, it gave a median 0.8 of the measured value, and 0.65 to 1.1 for eight in ten. About a quarter of those were measured as diffusivities, which we multiplied by our own heat capacities. For 19 oxide and nitride films the median was 0.8 too, but that range was 0.5 to 1.6, and it predicted the changes between one laboratory's films no better than assuming none. In–Zn and In–Ga–Zn oxides read 0.45 to 0.75, and no oxide of Hf or Zr could be checked. Other temperatures are nearly unchecked, and the cold values can be much lower still, as Si₃N₄'s was at 100 K.", "numerical_tests": "In tests on three to fourteen oxide cells each, other k-points, a higher cutoff or HSE06 moved the value at 300 K by under 2%. Twice the atoms moved Al₂O₃'s by 2%, and SiO₂'s by −1 ± 8%. VASP's force constants, with our own sum, agreed within 3% in two cells.", "cautions": ["Some of these results are doubtful; see the notes after them."], "at_300_k_w_per_m_k": 0.752, "its_standard_error_over_the_cells": 0.02, "by_cell_at_300_k_w_per_m_k": {"1": 0.765, "2": 0.769, "3": 0.697, "4": 0.732, "5": 0.744, "6": 0.807}, "thermal_diffusivity_at_300_k_mm2_per_s": 0.316, "by_temperature_w_per_m_k": {"100 K": 0.337, "150 K": 0.481, "200 K": 0.597, "250 K": 0.686, "300 K": 0.752, "400 K": 0.84, "500 K": 0.891, "600 K": 0.923}, "notes_on_the_results": {"cautions": ["In cell 1, some interpolated modes away from Γ are imaginary, and are left out."]}}, "minimum_thermal_conductivity": {"method": "Cahill and Pohl's formula, for comparison, with the speeds of sound from Voigt's averages of VASP's r²SCAN+rVV10 elastic constants. For those a learned potential proposed how the ions follow a strain.", "known_error": "For about 75 oxides and nitrides, the value at 300 K was a median 1.0 times the measured one, and 0.7 to 1.6 for eight in ten. Such cells' Young's moduli average about a fifth under the measured ones, so the speeds are probably a tenth low.", "longitudinal_and_transverse_speeds_km_per_s": [5.45, 2.92], "at_300_k_w_per_m_k": 1.0, "at_high_temperature_w_per_m_k": 1.2}, "thermodynamics": {"method": "Our harmonic sums over the same r²SCAN+rVV10 modes of our DFT code, at constant volume.", "known_error": "They weren't checked against measurements. They leave out anharmonicity, expansion, the glass transition and the configurational entropy.", "heat_capacity_j_per_g_k": {"100 K": 0.127, "150 K": 0.196, "200 K": 0.254, "250 K": 0.3, "300 K": 0.336, "400 K": 0.386, "500 K": 0.417, "600 K": 0.436}, "vibrational_entropy_at_300_k_j_per_k_and_mole_of_atoms": 17.0, "zero_point_energy_mev_per_atom": 82.2}, "vibrations": {"method": "Our sums over the same harmonic r²SCAN+rVV10 modes and Allen–Feldman diffusivities of our DFT code, with the cells pooled. A participation ratio is 1 where all atoms share a mode's energy equally.", "known_error": "They weren't checked against measurements. In four cells of various glasses, VASP's wavenumbers agreed within about 5 cm⁻¹ (root mean square). So small a cell describes the lowest band poorly, and overstates a localised mode's participation ratio.", "columns": ["per cent of the modes", "their mean diffusivity in mm²/s", "per cent of the conductivity at 300 K", "their mean participation ratio at Γ", "per cent of the infrared intensity at Γ, by the Born charges of every cell"], "by_wavenumber_per_cm": {"0 to 100": [7.5, 0.541, 18.5, 0.17, 0.7], "100 to 200": [15.6, 0.325, 22.4, 0.25, 3.4], "200 to 300": [12.9, 0.289, 15.3, 0.37, 8.7], "300 to 400": [12.9, 0.3, 14.2, 0.38, 12.8], "400 to 500": [12.6, 0.297, 11.8, 0.35, 16.0], "500 to 600": [11.2, 0.276, 8.3, 0.31, 15.5], "600 to 700": [8.3, 0.267, 4.9, 0.27, 11.8], "700 to 800": [6.4, 0.214, 2.4, 0.18, 9.5], "800 to 900": [6.2, 0.172, 1.4, 0.13, 8.9], "900 to 1000": [4.0, 0.151, 0.6, 0.09, 6.9], "1000 to 1100": [2.0, 0.13, 0.2, 0.05, 4.4], "1100 to 1200": [0.5, 0.058, 0.0, 0.02, 1.3]}}, "dielectric_response": {"method": "Perturbation theory in r²SCAN+rVV10 by our DFT code, on a shifted 2×2×2 mesh, with the ions' part from the harmonic modes at Γ. One soft mode can dominate that part in a cell, so these are medians over every cell.", "known_error": "These weren't themselves checked against measurements. In 356 oxide cells both constants were a median 2% above those of a method in VASP, whose static constant erred by about 25% against measured oxides. That one was 1.6 to 1.8 times too high for five of nine films with much La or Zr, and only 0.4 to 0.6 of the four highest measured constants, those of Nb₂O₅, SrTa₂O₆, LaLuO₃ and a bismuth borate.", "electronic_dielectric_constant": 4.34, "static_dielectric_constant": 16.3, "mean_born_charges_e": {"Al": 2.98, "Hf": 4.73, "N": -2.78, "O": -2.29, "Si": 3.37}}, "run_times": ["r²SCAN+rVV10 relaxation, perturbation theory with a field and Allen–Feldman sums in our DFT code, 6 runs (98 to 103 atoms): 583 to 718 s each on 16 vCPUs (AMD EPYC)."]}